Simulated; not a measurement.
{"formula": "TlNiAsBr6", "space_group": "P312", "property": "Bader charges", "method": {"name": "r²SCAN+U+rVV10 (U = 2.4 eV on Ni), with Bader's analysis of the density", "program": "our DFT code", "known_error": "In our tests on over 100 crystals, our DFT code's and VASP's mean charges of an element differed by 0.01 e in the median, and by about 0.3 e at most, in perchlorates, where our DFT code's match a calculation with all the electrons."}, "notes": ["A Bader charge is not an oxidation state: in a salt it's usually smaller, and in an alloy it also counts how the atoms share the space.", "Our own script averages the atoms' charges, and gives any maximum of the density on a bond between two like atoms of a non-metal or metalloid to those atoms.", "The values leave out spin–orbit coupling.", "The remaining notes are on the crystal's structure and ground state.", "In our tests on five chlorides and bromides, the gap in r²SCAN with a U was up to 1.5 eV too narrow.", "r²SCAN+U+rVV10 can choose the wrong magnetic order, or give one to a crystal that really has none."], "structure": {"cell": {"a": 6.71, "c": 7.187}, "sites": [["Tl", "1a", 0, 0, 0], ["Ni", "1d", "1/3", "2/3", 0.5], ["As", "1f", "2/3", "1/3", 0.5], ["Br", "6l", 0.0104, 0.3725, 0.7088]], "relaxed_in": "r²SCAN+U+rVV10 (U = 2.4 eV on Ni)", "starting_structure": "a calculated one from the Alexandria database"}, "values": {"mean_charges_e": {"Tl": 0.72, "Ni": 1.03, "As": 1.06, "Br": -0.47}, "mean_basin_volumes_Å3": {"Tl": 32.7, "Ni": 11.2, "As": 15.9, "Br": 35.7}}, "ground_state": {"method": "r²SCAN+U+rVV10", "program": "our DFT code", "energy_above_hull_meV_per_atom": 60, "magnetic_order": "antiferromagnetic"}, "notes_on_the_results": {"notes": ["The basins leave out 2% of the cell, where the density is under 0.001 electrons per bohr³."]}, "run_times": {"this_property": ["Our DFT code, r²SCAN+U+rVV10 single point with Bader charges (18 atoms, 75 k-points, spin-polarised): 35 s on 16 vCPUs (Intel Xeon)."]}}